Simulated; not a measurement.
{"material": "amorphous Ge₃₈Sb₂₉Se₃₃", "nominal_atomic_percent": {"Ge": 38.0, "Sb": 29.0, "Se": 33.0}, "how_its_cells_were_made": "A learned potential (a NEP) cooled 6 melts of about 100 atoms (starting temperature 1200 K) at 0.7 K/ps, under 0.3 GPa, and another, PET-MAD, annealed them. VASP, in r²SCAN+rVV10 without spin, then relaxed each glass's atoms and volume at 0 K. The melts were cooled under a load, which was chosen to bring six trial glasses near their measured densities. So fast a quench leaves more disorder than a real glass has, and the composition may really crystallise or unmix.", "cell": "Number 3 of 6. One cell's values scatter about the glass's.", "atoms_in_the_cell": {"Ge": 37, "Sb": 28, "Se": 32}, "structure": {"method": "A learned potential's quench, last relaxed in r²SCAN+rVV10 by our DFT code.", "cubic_cell_side_angstrom": 13.922, "positions_angstrom": {"Ge": [[10.68, 10.29, 6.63], [6.64, 9.41, 5.87], [1.99, 12.42, 5.73], [11.9, 7.4, 9.22], [13.03, 2.95, 5.24], [1.22, 11.08, 0.02], [6.88, 6.14, 1.61], [9.75, 0.5, 4.24], [7.06, 11.52, 8.76], [0.49, 3.66, 8.09], [8.82, 8.73, 6.96], [4.02, 13.45, 13.6], [9.93, 6.55, 10.76], [5.34, 3.89, 11.32], [4.97, 1.38, 0.93], [11.9, 9.23, 4.78], [12.82, 1.62, 12.37], [10.69, 12.45, 2.63], [3.87, 1.27, 4.15], [1.51, 7.97, 3.81], [1.6, 13.53, 13.89], [10.68, 9.58, 0.22], [11.35, 4.73, 11.85], [12.06, 2.05, 1.91], [9.38, 7.58, 13.11], [4.33, 13.2, 11.18], [9.48, 1.33, 11.46], [1.35, 4.55, 11.87], [13.19, 9.98, 1.17], [0.1, 8.37, 5.83], [10.71, 5.8, 4.62], [1.09, 1.26, 1.88], [6.62, 13.37, 10.39], [12.09, 12.22, 12.33], [7.95, 12.72, 6.74], [9.0, 4.05, 3.95], [5.09, 12.16, 3.73]], "Sb": [[5.73, 8.08, 9.34], [5.04, 6.53, 12.29], [3.66, 10.65, 11.03], [4.9, 10.34, 7.69], [0.82, 10.15, 7.74], [6.82, 2.64, 13.45], [3.42, 6.72, 6.14], [7.7, 4.98, 10.28], [2.72, 1.23, 10.2], [7.73, 13.86, 12.81], [3.6, 9.76, 13.84], [12.85, 7.85, 11.94], [10.03, 6.31, 7.24], [8.41, 9.31, 9.52], [0.11, 6.4, 7.74], [6.75, 1.19, 6.18], [5.26, 7.82, 4.2], [12.42, 5.84, 0.07], [1.66, 2.49, 5.82], [0.8, 10.48, 11.41], [6.84, 5.93, 7.69], [6.93, 8.69, 12.94], [2.29, 7.73, 9.0], [12.05, 10.09, 8.89], [9.02, 2.66, 9.21], [4.41, 4.27, 7.2], [1.77, 7.68, 11.87], [6.34, 1.72, 9.03]], "Se": [[0.93, 0.29, 7.06], [9.41, 2.3, 2.33], [11.83, 13.59, 0.82], [3.09, 2.69, 12.36], [0.6, 4.37, 0.27], [0.35, 7.88, 1.7], [8.91, 2.85, 6.05], [10.08, 10.96, 12.24], [2.29, 13.39, 3.27], [10.36, 2.88, 13.04], [4.44, 13.07, 6.13], [12.76, 4.85, 3.81], [3.19, 2.68, 1.98], [6.79, 4.92, 3.69], [12.03, 3.18, 7.33], [12.27, 0.89, 4.18], [4.77, 5.51, 0.77], [9.0, 5.66, 0.64], [3.34, 9.56, 3.69], [3.23, 4.74, 9.41], [7.48, 11.4, 4.7], [6.15, 0.44, 2.86], [6.79, 8.54, 1.63], [12.8, 11.05, 3.38], [9.31, 10.69, 1.88], [10.37, 12.71, 6.7], [13.11, 3.49, 10.68], [11.46, 0.13, 10.71], [0.85, 13.86, 11.51], [10.46, 7.85, 3.4], [2.38, 5.76, 3.92], [5.18, 11.65, 0.72]]}}, "density": {"method": "The volume that VASP's r²SCAN+rVV10 gave after the learned potential's quench.", "known_error": "It was about 4% under the measured density in 32 chalcogenide glasses and films.", "g_per_cm3": 5.31}, "thermal_conductivity": {"method": "Calculated by the harmonic theory of Allen and Feldman, in r²SCAN+rVV10 without spin, by our plane-wave PAW DFT code. That relaxed the cell's atoms again at its volume, to 0.003 eV/Å, and found its force constants by perturbation theory, at 300 eV and Γ. They were interpolated to 4×4×4 wavevectors. The long-ranged forces of the Born charges are left out in this cell, where the filled and empty levels at that k-point, which may be a defect's, lie within 0.5 eV, and the levels there are smeared by 0.05 eV. A mode's diffusivity sums its couplings to the others by the heat flux, and we gave that sum's delta function a Gaussian's standard deviation of 0.4 meV, which is four spacings of the lower half of the modes. The modes have Bose–Einstein statistics, and the structure is frozen at every temperature. Anharmonicity, the long free paths of sound waves, any electrons' heat and a film's interfaces are left out.", "known_error": "It usually reads low, and it failed its check on changes. For about 35 chalcogenide glasses and films at room temperature, it gave a median of about 0.75 of the measured value, and 0.6 to 1.15 for eight in ten. Most bulk selenides read about 0.7, as did Ge₂Sb₂Te₅, the best-measured film, while one laboratory's films and two Te-rich glasses mostly read high. It followed the changes among bulk Ge–Ga–Se glasses, but among like tellurides it did worse than assuming none. Other temperatures are unchecked, and many such glasses soften or crystallise below 600 K.", "at_300_k_w_per_m_k": 0.18, "along_x_y_and_z_at_300_k_w_per_m_k": [0.188, 0.183, 0.169], "by_temperature_w_per_m_k": {"100 K": 0.163, "150 K": 0.173, "200 K": 0.177, "250 K": 0.179, "300 K": 0.18, "400 K": 0.181, "500 K": 0.181, "600 K": 0.182}}, "run_times": ["r²SCAN+rVV10 relaxation, perturbation theory and Allen–Feldman sums in our DFT code (97 atoms): 855 s on 16 vCPUs (AMD EPYC)."]}